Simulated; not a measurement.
{"formula": "Ca3MgO4", "space_group": "Cmmm", "property": "point defect", "of": {"defect": "Ca vacancy", "site": ["Ca", "2a", 0, 0, 0]}, "method": {"name": "HSE06 supercell at one k-point, with the atoms held where r²SCAN left them after a search in PBEsol, and corrected for its size", "program": "VASP 6.6.1, with our DFT code for the band gap and the permittivities, and pydefect 0.10.1 for the correction", "known_error": "This sort of defect wasn't checked systematically, but donors' levels deeper than 0.1 eV were 0.3 eV from measured ones on average, and anion vacancies' 0.5 eV; it binds localised holes less deeply than our study in r²SCAN, by up to 2 eV in the widest gaps."}, "notes": ["At a charge of 0 or above, the vacancy's holes can bond the anions around it in many ways. So further starting structures brought those anions together, or moved one towards the empty site. The most promising new structures, if any, were also relaxed in r²SCAN, and count where it finds them clearly lower. A still lower one isn't ruled out.", "Only the nearest neighbours are listed, so longer bonds may be left out.", "The remaining notes are on the crystal's structure and ground state.", "The gap in r²SCAN is typically 20 to 30% too narrow, by our tests."], "caution": "Some of these results are doubtful; see the notes after them.", "values": {"host_band_gap_eV": 5.61, "stable_charges": [2, -2], "further_charges_may_be_stable": true, "transition_levels": [{"charges": "+2/-2", "above_valence_band_eV": 0.71, "below_conduction_band_eV": 4.9}]}, "structure": {"cell": {"a": 6.602, "b": 9.329, "c": 3.302}, "sites": [["Ca", "2a", 0, 0, 0], ["Ca", "4f", 0.25, 0.25, 0.5], ["Mg", "2b", 0.5, 0, 0], ["O", "4h", 0.2641, 0, 0.5], ["O", "4i", 0, 0.2577, 0]], "relaxed_in": "r²SCAN", "starting_structure": "a calculated one from the Alexandria database"}, "ground_state": {"method": "r²SCAN", "program": "our DFT code", "energy_above_hull_meV_per_atom": 85, "magnetic_order": "none"}, "notes_on_the_results": {"notes": ["Charges from +2 to −2 were calculated, in a supercell of 72 atoms whose images lie 9.9 Å apart. There, at one mean-value k-point, away from Γ, VASP relaxed 35 defect structures with PBEsol, and then, with r²SCAN, the best at each charge that the defect held. A relaxation stops, often at its first step in the second functional, once it is predicted to gain under 4 meV more in the first or 8 meV in the second, and that gain is counted. One that runs out of steps may have up to 50 meV left. The size correction (after Kumagai and Oba) uses a static permittivity of 16.3 to 19.0 by axis. Of two sites it is on the one that is lowest at a charge of −2, by 1.29 eV in PBEsol. Its other charges were started only there, and on another site its levels may differ.", "VASP then ran HSE06 on five of the defect's structures and on the perfect cell, with the atoms held. Those are the states that were stable in r²SCAN or might become so, and the hybrid hasn't tested any other charge. The valence-band top is the perfect cell's highest level, moved by r²SCAN's step from its k-point to the true top, and the gap of 5.6 eV is HSE06's by our DFT code.", "As the Fermi level rises through the gap, the defect's charge goes from +2 to −2. (+2/−2) lies 0.71 eV above the valence-band top and 4.90 eV below the conduction-band bottom. It takes more than one electron at once (negative U), and there the charge +1 lies 0.19 eV higher, 0 lies 0.00 eV higher and −1 lies 0.05 eV higher.", "Counting from the valence-band top, the study from r²SCAN's energies, in the same gap, has (+2/−1) unsettled at 0.43 eV; (−1/−2) at 1.17 eV. That study's energy at a charge of −1 isn't plain r²SCAN's, whose self-interaction tends to spread a carrier. The trapped hole's energy is taken from its orbital, as calculated in the same structure without that carrier.", "At a charge of −2, its 6 nearest O (at first 2.40 Å away) move about 0.2 Å outwards. At a charge of +2, one O atom nearby moves 2.0 Å, into the empty site, and then has 2 O at 1.48 Å.", "At a charge of +1, HSE06 leaves a force of 1.7 eV/Å, net of any in the perfect cell, on an atom of a localised state that misses being stable by 0.19 eV, so that state might gain up to some tenths of an eV by relaxing. With self-interaction taken out, the study in r²SCAN traps a hole 1.17 eV from the valence-band top, at a charge of −1. Methods can differ by half an eV or more on such a carrier, even on one structure.", "HSE06 often makes so wide a gap too narrow, by a few tenths of an eV or, in the widest, by over 2 eV, so levels may lie further from one edge or both than is given, and one just inside the true gap may be missed."]}, "run_times": {"this_property": ["Our DFT code, r²SCAN single point (8 atoms, 96 k-points): 4 s on 4 vCPUs (AMD EPYC).", "Our DFT code, HSE06 single point with band energies (8 atoms, 54 k-points, bands at 1 k-point): 13 s on 16 vCPUs (AMD EPYC).", "Our DFT code, r²SCAN single point with band energies (8 atoms, 225 k-points, bands at 4 k-points): 6 s on 4 vCPUs (AMD EPYC).", "Our DFT code, r²SCAN DFPT Γ-point phonons, permittivity and Born charges with their ground state (8 atoms, 96 k-points, further k-points of its own for the field's response): 14 s on 16 vCPUs (AMD EPYC).", "pydefect, finite-size charge corrections, 42 runs: 2 to 6 s each on 4 vCPUs (AMD EPYC), summing to 1.7 min.", "Its runs, timed or not, include those on the perfect crystal, and the semilocal search for the defect's structures."]}}